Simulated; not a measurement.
{"formula": "CrTi3Se8", "space_group": "R-3m", "property": "magnetic ground state among collinear orders", "method": {"name": "r²SCAN+rVV10", "program": "dft", "known_error": "On metals of V to Ni other than oxides and halides in our tests, it told rightly whether a magnet has a net moment or is an antiferromagnet in 82 of 96, made strong magnets' net moments 14% too large on average, and gave moments to 13 of 22 that have no magnetic order. Its competing phases and elements may have used any of our builds. Put on one zero, their energies agreed within 0.13 meV per atom in nine of ten, but about one magnetic run in fifty ended in another state."}, "notes": ["The moments are spins alone, and a site's is that within a sphere whose radius is about 0.4 of its atom's shortest bond.", "Plain r²SCAN's moments in the antiferromagnetic metals that we tested were about right where the measured ones are large, but 1 to 2 μB too high where those are about 2 μB or less. Plain r²SCAN also gives moments, small or large, to many metals that have no magnetic order.", "Without a U, r²SCAN+rVV10 can turn an insulating sulfide or selenide with moments into a metal, as r²SCAN did GaV₄S₈ in our tests, though most such metals had no gap in HSE06 either."], "caution": "Some of these results are doubtful; see the notes after them.", "structure": {"cell": {"a": 7.008, "c": 18.793}, "sites": [["Cr", "3a", 0, 0, 0], ["Ti", "9e", 0.5, 0, 0], ["Se", "6c", 0, 0, 0.2512], ["Se", "18h", 0.1653, 0.8347, 0.0812]], "relaxed_in": "r²SCAN+rVV10", "starting_structure": "a calculated one from the Alexandria database"}, "values": {"magnetic_order": "antiferromagnetic", "kind_of_order_is_decided_in_this_method": true, "net_moment_μB_per_formula_unit": 0.0, "site_moments_μB": {"Cr": [2.71, -2.71]}, "list_of_orders": [{"order": "spins opposed in 2/3 of the Cr–Cr pairs at 7.01 Å and half at 7.46 Å", "energy_meV_per_magnetic_atom": -3.7}, {"order": "the ground state's order (spins opposed in 2/3 of the Cr–Cr pairs at 7.01 Å and 2/3 at 7.46 Å)", "energy_meV_per_magnetic_atom": -2.3}, {"order": "spins opposed in none of the Cr–Cr pairs at 7.01 Å and all at 7.46 Å", "energy_meV_per_magnetic_atom": -1.6}, {"order": "parallel spins", "energy_meV_per_magnetic_atom": 0}]}, "ground_state": {"method": "r²SCAN+rVV10", "program": "dft", "energy_above_hull_meV_per_atom": 20}, "notes_on_the_results": {"notes": ["By their coarse meshes of k-points, the list's energies can be several meV off.", "The crystal's relaxation began in space group C2/m with 12 atoms in the primitive cell, and ended within 0.03 Å of the higher symmetry of space group R-3m.", "Spins are opposed in 2/3 of the Cr–Cr pairs at 7.01 Å and in 2/3 at 7.46 Å. The spins form alternating (012) layers, 5.1 Å apart. With its spins parallel, the net moment is 2.71 μB per formula unit, which counts the spin outside the spheres too.", "This is the lowest state found from 12 collinear starts. The list's distances and energies, per Cr, are from rougher runs with fewer k-points, on the structure relaxed from parallel spins. With the two compared states relaxed and with the full k-points, this state lies 11.7 meV per Cr below parallel spins. The order that is lowest in the list ends 0.4 meV per Cr above this one. The list leaves out further states, from +4.9 up."]}}